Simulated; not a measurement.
{"formula": "Ti11Rh9Pt4", "space_group": "Cmmm", "property": "electric field gradients and quadrupole couplings", "method": {"name": "r²SCAN", "program": "dft", "known_error": "These runs use the DFT code's usual PAW data, as the ground state did."}, "notes": ["The gradients are for atoms at rest. Vzz is the tensor's principal value of largest size. A coupling is the size of eQVzz/h, for the isotope's tabulated quadrupole moment Q (Stone, IAEA, INDC(NDS)-0833, 2021). A site's number counts its element's sites in the structure's order.", "Spin–orbit coupling is left out, which can move the gradients at and beside Pt. In our tests it moved some heavy elements' by next to nothing, and Bi's in Bi₂Se₃ by over half.", "We haven't compared a gradient at Pt with measurement, so the known error doesn't cover it.", "The gradients are those of the magnetic state, whose order, uneven filling of the orbitals or slight distortion can give a site a gradient or an asymmetry that the structure's symmetry forbids. Where it makes a site's atoms differ, the largest is given. An NQR line leaves out the hyperfine field of that order, which would split it.", "The remaining notes are on the crystal's structure and ground state.", "r²SCAN can give a metal moments that are too large, or that the real one lacks, and can choose the wrong order."], "caution": "Some of these results are doubtful; see the notes after them.", "values": {"sites": {"Ti1": {"Vzz_1e21_V_per_m2": 1.6, "asymmetry": 0.81, "isotope": "49Ti", "quadrupole_coupling_size_MHz": 9.57, "highest_NQR_line_MHz": 1.91}, "Ti2": {"Vzz_1e21_V_per_m2": -0.7, "asymmetry": 0.01, "isotope": "49Ti", "quadrupole_coupling_size_MHz": 4.17, "highest_NQR_line_MHz": 0.894}, "Ti3": {"Vzz_1e21_V_per_m2": 0.61, "asymmetry": 0.04, "isotope": "49Ti", "quadrupole_coupling_size_MHz": 3.63, "highest_NQR_line_MHz": 0.777}, "Ti4": {"Vzz_1e21_V_per_m2": 1.42, "asymmetry": 0.66, "isotope": "49Ti", "quadrupole_coupling_size_MHz": 8.47, "highest_NQR_line_MHz": 1.73}, "Ti5": {"Vzz_1e21_V_per_m2": -1.3, "asymmetry": 0.51, "isotope": "49Ti", "quadrupole_coupling_size_MHz": 7.75, "highest_NQR_line_MHz": 1.62}, "Rh1": {"Vzz_1e21_V_per_m2": 10.5, "asymmetry": 0.33}, "Rh2": {"Vzz_1e21_V_per_m2": -3.82, "asymmetry": 0.13}, "Rh3": {"Vzz_1e21_V_per_m2": -6.31, "asymmetry": 0.17}, "Pt": {"Vzz_1e21_V_per_m2": 12.2, "asymmetry": 0.04, "Vzz_axis": "along c (towards a neighbouring Pt)"}}}, "structure": {"cell": {"a": 13.369, "b": 18.21, "c": 2.951}, "sites": [["Ti", "2a", 0, 0, 0], ["Ti", "4g", 0.1986, 0, 0], ["Ti", "4i", 0, 0.1918, 0], ["Ti", "4i", 0, 0.3779, 0], ["Ti", "8p", 0.2378, 0.1793, 0], ["Rh", "2c", 0.5, 0, 0.5], ["Rh", "8q", 0.1089, 0.1041, 0.5], ["Rh", "8q", 0.1084, 0.2755, 0.5], ["Pt", "8q", 0.1707, 0.4231, 0.5]], "relaxed_in": "r²SCAN", "starting_structure": "a calculated one from the Alexandria database"}, "ground_state": {"method": "r²SCAN", "program": "dft", "energy_above_hull_meV_per_atom": 54, "magnetic_order": "ferrimagnetic", "kind_of_order_is_decided_in_this_method": false}, "notes_on_the_results": {"notes": ["By Löwdin's projections in the DFT code, Pt's d orbitals hold 8.92 electrons, and dxy + dx²−y² − (dxz + dyz)/2 − dz² is −0.08, with z along the axis of Vzz. These counts move charge from anions to cations, so they compare only between sites with like neighbours, and to about 0.03 electron. A positive imbalance makes Vzz more positive, but uneven p orbitals, which aren't counted, often outweigh it.", "The gradient at Pt is what is left of large parts that cancel.", "At Ti1, Ti2, Ti3, Ti4, Ti5, Rh1, Rh2 and Rh3, a coarser mesh of k-points may change the gradient by up to a quarter, or by 0.04 × 10²¹ V/m² where it is small.", "Where the asymmetry is near 1, Vzz's sign and axis say little.", "The remaining notes are on the crystal's structure and ground state.", "The magnetic order is undecided, since the lowest states are too close to rank with confidence."]}, "run_times": {"this_property": ["r²SCAN single point with electric field gradients (24 atoms, 528 k-points, spin-polarised): 6.8 min on 16 vCPUs (Intel Xeon).", "r²SCAN single point with electric field gradients on a coarser k-mesh as a check (24 atoms, 264 k-points, spin-polarised): 4.8 min on 16 vCPUs (Intel Xeon).", "r²SCAN single point (24 atoms, 264 k-points, spin-polarised): 2.3 min on 16 vCPUs (Intel Xeon).", "Together these used 3.7 vCPU-hours."]}}